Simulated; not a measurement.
{"series": "HCHO* → HCO* + H*, on the clean faces of conductors", "what_changes": "the face", "about": "These values are gathered from the members' own records, and the series may have further members that aren't given here. A pair of members is compared in the methods that have both. The methods disagree on it if two put it in opposite orders, each by more than any stated margin, and it's otherwise too close to tell if one is within that margin. Signs are counted likewise. A percentage is null where the mean size is within the margin. Agreement between methods doesn't show that they're right.", "quantities": [{"quantity": "the reaction's energy, in eV", "methods_and_checks": ["Plane-wave PAW DFT. rev-vdW-DF2 made the structures and vibrations, from starts that learned potentials proposed, and r²SCAN+rVV10, optB88-vdW and RPBE are single points on those structures. optB88-vdW is close kin to rev-vdW-DF2, so their agreement shows little, and RPBE has no dispersion, so it binds large fragments too weakly. A star marks what is adsorbed. Each fragment is alone in its cell on a clean face, where a film that grows is crowded and rough. Energies are electronic, with no zero-point energy unless they say so. Against 9 binding energies of H, O and small molecules on Ru, Rh and Ir, derived from measurements, the mean absolute error was 0.33 eV (29% of the mean size) in rev-vdW-DF2, 0.49 (43%) in r²SCAN+rVV10, 0.33 (29%) in optB88-vdW and 0.29 (25%) in RPBE. In rev-vdW-DF2, all of them were too strong. RPBE's error is mostly that of NH₃ and two alkanes, which it binds too weakly or not at all. In rev-vdW-DF2, 7 differences between them of over 0.2 eV (0.61 on average) were 25% off, and 100% had the right sign. So rev-vdW-DF2 missed our pass mark (0.2 eV and 25%, with differences under 50% off and 85% right in sign). Trends between faces are barely tested. No measured case had a halogen, a precursor or a large ligand, or was on Mo or a compound."], "members": [{"member": "Al₃Sc(111)", "rev-vdW-DF2": 0.38, "r²SCAN+rVV10": 0.43, "optB88-vdW": 0.37, "RPBE": 0.46}, {"member": "Al₃Ta(110)", "rev-vdW-DF2": 0.86, "r²SCAN+rVV10": 0.94, "optB88-vdW": 0.85, "RPBE": 0.88}, {"member": "Al₃Ti(110)", "rev-vdW-DF2": 0.47, "r²SCAN+rVV10": 0.45, "optB88-vdW": 0.53, "RPBE": 0.54}, {"member": "C49-TiSi₂(021)", "note": "HCHO* moves an atom of the slab by 1.04 Å, so it doesn't simply lie on the face as that was cut.", "rev-vdW-DF2": 0.42, "r²SCAN+rVV10": 0.44, "optB88-vdW": 0.48, "RPBE": 0.37}, {"member": "C54-TiSi₂(111)", "rev-vdW-DF2": 0.25, "r²SCAN+rVV10": 0.32, "optB88-vdW": 0.24, "RPBE": 0.35}, {"member": "C54-TiSi₂(131)", "rev-vdW-DF2": 0.12, "r²SCAN+rVV10": 0.15, "optB88-vdW": 0.19, "RPBE": 0.3}, {"member": "Co(0001)", "rev-vdW-DF2": -0.28, "r²SCAN+rVV10": -0.18, "optB88-vdW": -0.26, "RPBE": -0.24}, {"member": "CoAl(110)", "rev-vdW-DF2": -0.49, "r²SCAN+rVV10": -0.49, "optB88-vdW": -0.48, "RPBE": -0.48}, {"member": "CoSi(100)", "rev-vdW-DF2": 0.14, "r²SCAN+rVV10": 0.15, "optB88-vdW": 0.15, "RPBE": 0.11}, {"member": "CoSi₂(110)", "rev-vdW-DF2": 0.61, "r²SCAN+rVV10": 0.55, "optB88-vdW": 0.67, "RPBE": 0.67}, {"member": "CoSi₂(111)", "rev-vdW-DF2": -0.05, "r²SCAN+rVV10": -0.14, "optB88-vdW": 0.07, "RPBE": -0.12}, {"member": "CsCl-type RuSi(110)", "rev-vdW-DF2": 0.1, "r²SCAN+rVV10": 0.09, "optB88-vdW": 0.25, "RPBE": 0.2}, {"member": "Cu(111)", "rev-vdW-DF2": 0.26, "r²SCAN+rVV10": 0.2, "optB88-vdW": 0.29, "RPBE": 0.2}, {"member": "D0₂₃-ZrAl₃(110)", "rev-vdW-DF2": 0.35, "r²SCAN+rVV10": 0.4, "optB88-vdW": 0.4, "RPBE": 0.65}, {"member": "HfN(100)", "rev-vdW-DF2": 0.58, "r²SCAN+rVV10": 0.58, "optB88-vdW": 0.52, "RPBE": 0.57}, {"member": "HfSi(210)", "rev-vdW-DF2": 0.21, "r²SCAN+rVV10": 0.25, "optB88-vdW": 0.24, "RPBE": 0.33}, {"member": "Ir(100)", "rev-vdW-DF2": -0.76, "r²SCAN+rVV10": -0.81, "optB88-vdW": -0.75, "RPBE": -0.74}, {"member": "Ir(111)", "rev-vdW-DF2": -0.62, "r²SCAN+rVV10": -0.71, "optB88-vdW": -0.61, "RPBE": -0.69}, {"member": "Ir(211)", "rev-vdW-DF2": -0.66, "r²SCAN+rVV10": -0.77, "optB88-vdW": -0.62, "RPBE": -0.64}, {"member": "IrAl(110)", "rev-vdW-DF2": -0.54, "r²SCAN+rVV10": -0.57, "optB88-vdW": -0.52, "RPBE": -0.69}, {"member": "IrSi(011)", "rev-vdW-DF2": 0.12, "r²SCAN+rVV10": 0.04, "optB88-vdW": 0.21, "RPBE": 0.15}, {"member": "MnP-type RhSi(011)", "rev-vdW-DF2": 0.41, "r²SCAN+rVV10": 0.44, "optB88-vdW": 0.4, "RPBE": 0.39}, {"member": "Mo(110)", "rev-vdW-DF2": -0.46, "r²SCAN+rVV10": -0.49, "optB88-vdW": -0.44, "RPBE": -0.42}, {"member": "Mo(111)", "rev-vdW-DF2": 0.05, "r²SCAN+rVV10": 0.0, "optB88-vdW": 0.11, "RPBE": 0.05}, {"member": "Mo(321)", "rev-vdW-DF2": -0.39, "r²SCAN+rVV10": -0.45, "optB88-vdW": -0.4, "RPBE": -0.41}, {"member": "Mo₃Si(110)", "rev-vdW-DF2": 0.37, "r²SCAN+rVV10": 0.42, "optB88-vdW": 0.45, "RPBE": 0.54}, {"member": "Mo₅Si₃(110)", "rev-vdW-DF2": 0.27, "r²SCAN+rVV10": 0.31, "optB88-vdW": 0.3, "RPBE": 0.25}, {"member": "NbSi₂(10-12)", "note": "HCHO* moves an atom of the slab by 1.38 Å, so it doesn't simply lie on the face as that was cut.", "rev-vdW-DF2": 0.24, "r²SCAN+rVV10": 0.25, "optB88-vdW": 0.34, "RPBE": 0.33}, {"member": "Ni(111)", "rev-vdW-DF2": -0.39, "r²SCAN+rVV10": -0.24, "optB88-vdW": -0.32, "RPBE": -0.35}, {"member": "NiAl(100)", "rev-vdW-DF2": -0.29, "r²SCAN+rVV10": -0.28, "optB88-vdW": -0.35, "RPBE": -0.22}, {"member": "NiAl(110)", "rev-vdW-DF2": 0.24, "r²SCAN+rVV10": 0.12, "optB88-vdW": 0.34, "RPBE": 0.14}, {"member": "NiSi(010)", "rev-vdW-DF2": 0.31, "r²SCAN+rVV10": 0.24, "optB88-vdW": 0.33, "RPBE": 0.42}, {"member": "NiSi(111)", "rev-vdW-DF2": -0.08, "r²SCAN+rVV10": -0.21, "optB88-vdW": -0.07, "RPBE": -0.02}, {"member": "NiSi₂(111)", "rev-vdW-DF2": 0.53, "r²SCAN+rVV10": 0.49, "optB88-vdW": 0.56, "RPBE": 0.6}, {"member": "Ni₂Al₃(10-11)", "rev-vdW-DF2": -0.25, "r²SCAN+rVV10": -0.37, "optB88-vdW": -0.31, "RPBE": -0.06}, {"member": "Pt(111)", "rev-vdW-DF2": -0.7, "r²SCAN+rVV10": -0.68, "optB88-vdW": -0.68, "RPBE": -0.94}, {"member": "PtSi(011)", "rev-vdW-DF2": 0.49, "r²SCAN+rVV10": 0.43, "optB88-vdW": 0.55, "RPBE": 0.58}, {"member": "Rh(100)", "rev-vdW-DF2": -0.58, "r²SCAN+rVV10": -0.64, "optB88-vdW": -0.56, "RPBE": -0.56}, {"member": "Rh(111)", "rev-vdW-DF2": -0.52, "r²SCAN+rVV10": -0.57, "optB88-vdW": -0.43, "RPBE": -0.49}, {"member": "Rh(211)", "rev-vdW-DF2": -0.45, "r²SCAN+rVV10": -0.66, "optB88-vdW": -0.31, "RPBE": -0.07}, {"member": "RhAl(110)", "rev-vdW-DF2": -0.23, "r²SCAN+rVV10": -0.28, "optB88-vdW": -0.16, "RPBE": -0.32}, {"member": "Ru(0001)", "rev-vdW-DF2": -0.42, "r²SCAN+rVV10": -0.5, "optB88-vdW": -0.33, "RPBE": -0.37}, {"member": "Ru(10-11)", "rev-vdW-DF2": -0.51, "r²SCAN+rVV10": -0.56, "optB88-vdW": -0.47, "RPBE": -0.48}, {"member": "Ru(10-15)", "rev-vdW-DF2": -0.52, "r²SCAN+rVV10": -0.66, "optB88-vdW": -0.37, "RPBE": -0.17}, {"member": "RuAl(100)", "rev-vdW-DF2": 0.58, "r²SCAN+rVV10": 0.73, "optB88-vdW": 0.51, "RPBE": 0.73}, {"member": "RuAl(110)", "rev-vdW-DF2": -0.55, "r²SCAN+rVV10": -0.65, "optB88-vdW": -0.54, "RPBE": -0.54}, {"member": "ScSi(010)", "rev-vdW-DF2": 0.08, "r²SCAN+rVV10": 0.09, "optB88-vdW": 0.07, "RPBE": 0.31}, {"member": "TaSi₂(10-12)", "note": "HCHO* moves an atom of the slab by 1.34 Å, so it doesn't simply lie on the face as that was cut.", "rev-vdW-DF2": 0.39, "r²SCAN+rVV10": 0.41, "optB88-vdW": 0.5, "RPBE": 0.48}, {"member": "TiN(100)", "rev-vdW-DF2": 0.97, "r²SCAN+rVV10": 1.11, "optB88-vdW": 1.05, "RPBE": 1.15}, {"member": "Ti₅Si₃(0001)", "note": "HCHO* has no spin in r²SCAN+rVV10, which would make the slab a stronger magnet. Its energy includes rev-vdW-DF2's change with spin less the clean slab's, of -0.03 eV. HCHO* had the program's warning on its electronic state: unconfirmed state. HCO* has no spin in r²SCAN+rVV10, which would make the slab a stronger magnet. Its energy includes rev-vdW-DF2's change with spin less the clean slab's, of -0.01 eV. HCO* had the program's warning on its electronic state: unconfirmed state. H* has no spin in r²SCAN+rVV10, which would make the slab a stronger magnet. Its energy includes rev-vdW-DF2's change with spin less the clean slab's, of -0.03 eV. H* had the program's warning on its electronic state: changed order, unconfirmed state.", "rev-vdW-DF2": -1.19, "r²SCAN+rVV10": -1.24, "optB88-vdW": -1.11, "RPBE": -0.95}, {"member": "W(110)", "rev-vdW-DF2": -0.59, "r²SCAN+rVV10": -0.68, "optB88-vdW": -0.57, "RPBE": -0.58}, {"member": "ZrSi₂(021)", "rev-vdW-DF2": 0.16, "r²SCAN+rVV10": 0.13, "optB88-vdW": 0.2, "RPBE": 0.23}, {"member": "hexagonal MoSi₂(10-11)", "rev-vdW-DF2": 0.09, "r²SCAN+rVV10": 0.15, "optB88-vdW": 0.06, "RPBE": 0.47}, {"member": "tetragonal MoSi₂(110)", "rev-vdW-DF2": 0.02, "r²SCAN+rVV10": 0.11, "optB88-vdW": 0.02, "RPBE": 0.08}, {"member": "tetragonal MoSi₂(112)", "rev-vdW-DF2": 0.23, "r²SCAN+rVV10": 0.22, "optB88-vdW": 0.25, "RPBE": 0.29}, {"member": "tetragonal WSi₂(112)", "rev-vdW-DF2": 0.17, "r²SCAN+rVV10": 0.17, "optB88-vdW": 0.17, "RPBE": 0.27}, {"member": "β-Mo₂N(001)", "rev-vdW-DF2": -0.09, "r²SCAN+rVV10": -0.04, "optB88-vdW": -0.03, "RPBE": -0.02}, {"member": "γ-TiAl(110)", "rev-vdW-DF2": -0.01, "r²SCAN+rVV10": -0.01, "optB88-vdW": 0.04, "RPBE": 0.15}, {"member": "δ-Ni₂Si(100)", "rev-vdW-DF2": -0.11, "r²SCAN+rVV10": -0.14, "optB88-vdW": -0.01, "RPBE": -0.11}, {"member": "ε-TaN(10-11)", "rev-vdW-DF2": -0.71, "r²SCAN+rVV10": -0.78, "optB88-vdW": -0.71, "RPBE": -0.6}, {"member": "η₂-CuAl(001)", "rev-vdW-DF2": 0.7, "r²SCAN+rVV10": 0.73, "optB88-vdW": 0.66, "RPBE": 0.69}, {"member": "θ-CuAl₂(001)", "rev-vdW-DF2": 0.67, "r²SCAN+rVV10": 0.86, "optB88-vdW": 0.61, "RPBE": 0.61}, {"member": "θ-CuAl₂(101)", "note": "HCO* moves an atom of the slab by 0.89 Å, so it doesn't simply lie on the face as that was cut.", "rev-vdW-DF2": 0.54, "r²SCAN+rVV10": 0.35, "optB88-vdW": 0.55, "RPBE": 0.73}], "agreement": {"margin": 0.05, "all methods but RPBE": {"on_each_member's_sign": {"agree": 56, "disagree": 1, "too_close_to_tell": 6}, "on_each_pair's_order": {"agree": 1687, "disagree": 36, "too_close_to_tell": 230}}, "all methods": {"on_each_member's_sign": {"agree": 55, "disagree": 1, "too_close_to_tell": 7}, "on_each_pair's_order": {"agree": 1615, "disagree": 106, "too_close_to_tell": 232}}, "r²SCAN+rVV10 against rev-vdW-DF2": {"on_each_member's_sign": {"agree": 57, "disagree": 0, "too_close_to_tell": 6}, "on_each_pair's_order": {"agree": 1741, "disagree": 12, "too_close_to_tell": 200}, "mean_difference": -0.0157, "mean_absolute_difference_as_percent_of_the_mean_size": 16.1, "mean_absolute_difference_in_changes_between_members_as_percent_of_their_mean_size": 16.6}, "optB88-vdW against rev-vdW-DF2": {"on_each_member's_sign": {"agree": 57, "disagree": 0, "too_close_to_tell": 6}, "on_each_pair's_order": {"agree": 1763, "disagree": 4, "too_close_to_tell": 186}, "mean_difference": 0.0346, "mean_absolute_difference_as_percent_of_the_mean_size": 12.3, "mean_absolute_difference_in_changes_between_members_as_percent_of_their_mean_size": 10.9}, "RPBE against rev-vdW-DF2": {"on_each_member's_sign": {"agree": 57, "disagree": 0, "too_close_to_tell": 6}, "on_each_pair's_order": {"agree": 1709, "disagree": 49, "too_close_to_tell": 195}, "mean_difference": 0.0643, "mean_absolute_difference_as_percent_of_the_mean_size": 24.4, "mean_absolute_difference_in_changes_between_members_as_percent_of_their_mean_size": 23.4}}}, {"quantity": "the barrier, as the rise from the reactants to the highest of them, the top and the products, in eV", "methods_and_checks": ["Plane-wave PAW DFT. rev-vdW-DF2 made the structures and vibrations, from starts that learned potentials proposed, and r²SCAN+rVV10, optB88-vdW and RPBE are single points on those structures. optB88-vdW is close kin to rev-vdW-DF2, so their agreement shows little, and RPBE has no dispersion, so it binds large fragments too weakly. A star marks what is adsorbed. Each fragment is alone in its cell on a clean face, where a film that grows is crowded and rough. Energies are electronic, with no zero-point energy unless they say so. Against 15 barriers of small molecules on Ru, Rh, Ir and NiAl, derived from measurements (three are those of functionals that match molecular beams, one of them RPBE), the mean absolute error was 0.41 eV (46% of the mean size) in rev-vdW-DF2, 0.50 (55%) in r²SCAN+rVV10, 0.35 (39%) in optB88-vdW and 0.16 (18%) in RPBE. On average rev-vdW-DF2 put the 7 from the gas 0.56 eV (77%) too low, the 5 splittings on the surface 0.29 eV (31%) too low and the 3 recombinations 0.28 eV (22%) too high. In rev-vdW-DF2, 29 differences between them of over 0.2 eV (0.87 on average) were 58% off, and 86% had the right sign. So rev-vdW-DF2 missed our pass mark (0.2 eV and 25%, with differences under 50% off and 85% right in sign). RPBE met it. Trends between faces are barely tested. No measured case had a halogen, a precursor or a large ligand, or was on Mo or a silicide."], "members": [{"member": "Al₃Sc(111)", "rev-vdW-DF2": 0.92, "r²SCAN+rVV10": 1.0, "optB88-vdW": 0.94, "RPBE": 0.98}, {"member": "Al₃Ta(110)", "note": "The minimum just after the top lies 0.22 eV below the products apart, so the way back from there is that much higher.", "rev-vdW-DF2": 1.01, "r²SCAN+rVV10": 1.06, "optB88-vdW": 1.01, "RPBE": 0.88}, {"member": "Al₃Ti(110)", "rev-vdW-DF2": 0.84, "r²SCAN+rVV10": 0.86, "optB88-vdW": 0.95, "RPBE": 0.9}, {"member": "C49-TiSi₂(021)", "note": "HCHO* moves an atom of the slab by 1.04 Å, so it doesn't simply lie on the face as that was cut.", "rev-vdW-DF2": 1.08, "r²SCAN+rVV10": 1.22, "optB88-vdW": 1.18, "RPBE": 1.14}, {"member": "C54-TiSi₂(111)", "rev-vdW-DF2": 0.94, "r²SCAN+rVV10": 1.09, "optB88-vdW": 0.99, "RPBE": 1.05}, {"member": "C54-TiSi₂(131)", "rev-vdW-DF2": 0.78, "r²SCAN+rVV10": 0.83, "optB88-vdW": 0.87, "RPBE": 0.99}, {"member": "Co(0001)", "rev-vdW-DF2": 0.19, "r²SCAN+rVV10": 0.27, "optB88-vdW": 0.23, "RPBE": 0.23}, {"member": "CoAl(110)", "rev-vdW-DF2": 0.07, "r²SCAN+rVV10": 0.07, "optB88-vdW": 0.09, "RPBE": 0.08}, {"member": "CoSi(100)", "rev-vdW-DF2": 0.41, "r²SCAN+rVV10": 0.38, "optB88-vdW": 0.46, "RPBE": 0.45}, {"member": "CoSi₂(110)", "rev-vdW-DF2": 0.88, "r²SCAN+rVV10": 0.88, "optB88-vdW": 0.96, "RPBE": 0.96}, {"member": "CoSi₂(111)", "rev-vdW-DF2": 0.67, "r²SCAN+rVV10": 0.66, "optB88-vdW": 0.76, "RPBE": 0.63}, {"member": "CsCl-type RuSi(110)", "rev-vdW-DF2": 0.53, "r²SCAN+rVV10": 0.54, "optB88-vdW": 0.7, "RPBE": 0.78}, {"member": "Cu(111)", "rev-vdW-DF2": 0.75, "r²SCAN+rVV10": 0.76, "optB88-vdW": 0.81, "RPBE": 0.72}, {"member": "D0₂₃-ZrAl₃(110)", "rev-vdW-DF2": 1.07, "r²SCAN+rVV10": 1.14, "optB88-vdW": 1.15, "RPBE": 1.26}, {"member": "HfN(100)", "rev-vdW-DF2": 1.06, "r²SCAN+rVV10": 1.13, "optB88-vdW": 1.06, "RPBE": 1.15}, {"member": "HfSi(210)", "rev-vdW-DF2": 0.77, "r²SCAN+rVV10": 0.86, "optB88-vdW": 0.79, "RPBE": 0.85}, {"member": "Ir(100)", "rev-vdW-DF2": 0.0, "r²SCAN+rVV10": 0.0, "optB88-vdW": 0.01, "RPBE": 0.0}, {"member": "Ir(111)", "note": "The saddle's mode hardly changes the reacting C–H distance, so it's mainly another motion, such as a turn, a slide or an approach to the slab.", "rev-vdW-DF2": 0.18, "r²SCAN+rVV10": 0.21, "optB88-vdW": 0.2, "RPBE": 0.14}, {"member": "Ir(211)", "rev-vdW-DF2": 0.16, "r²SCAN+rVV10": 0.1, "optB88-vdW": 0.21, "RPBE": 0.2}, {"member": "IrAl(110)", "rev-vdW-DF2": 0.56, "r²SCAN+rVV10": 0.66, "optB88-vdW": 0.55, "RPBE": 0.49}, {"member": "IrSi(011)", "rev-vdW-DF2": 0.67, "r²SCAN+rVV10": 0.73, "optB88-vdW": 0.72, "RPBE": 0.71}, {"member": "MnP-type RhSi(011)", "rev-vdW-DF2": 0.93, "r²SCAN+rVV10": 0.96, "optB88-vdW": 0.98, "RPBE": 0.96}, {"member": "Mo(110)", "rev-vdW-DF2": 0.41, "r²SCAN+rVV10": 0.43, "optB88-vdW": 0.43, "RPBE": 0.42}, {"member": "Mo(111)", "rev-vdW-DF2": 0.55, "r²SCAN+rVV10": 0.57, "optB88-vdW": 0.61, "RPBE": 0.57}, {"member": "Mo(321)", "rev-vdW-DF2": 0.49, "r²SCAN+rVV10": 0.53, "optB88-vdW": 0.52, "RPBE": 0.51}, {"member": "Mo₃Si(110)", "rev-vdW-DF2": 0.58, "r²SCAN+rVV10": 0.62, "optB88-vdW": 0.6, "RPBE": 0.66}, {"member": "Mo₅Si₃(110)", "rev-vdW-DF2": 0.92, "r²SCAN+rVV10": 0.93, "optB88-vdW": 0.99, "RPBE": 0.76}, {"member": "NbSi₂(10-12)", "note": "HCHO* moves an atom of the slab by 1.38 Å, so it doesn't simply lie on the face as that was cut. The top moves an atom of the slab by 1.16 Å, so it doesn't simply lie on the face as that was cut.", "rev-vdW-DF2": 1.11, "r²SCAN+rVV10": 1.22, "optB88-vdW": 1.2, "RPBE": 1.13}, {"member": "Ni(111)", "rev-vdW-DF2": 0.33, "r²SCAN+rVV10": 0.41, "optB88-vdW": 0.41, "RPBE": 0.35}, {"member": "NiAl(100)", "rev-vdW-DF2": 0.78, "r²SCAN+rVV10": 0.82, "optB88-vdW": 0.8, "RPBE": 0.76}, {"member": "NiAl(110)", "rev-vdW-DF2": 0.73, "r²SCAN+rVV10": 0.69, "optB88-vdW": 0.84, "RPBE": 0.71}, {"member": "NiSi(010)", "rev-vdW-DF2": 0.88, "r²SCAN+rVV10": 0.92, "optB88-vdW": 0.95, "RPBE": 0.99}, {"member": "NiSi(111)", "rev-vdW-DF2": 0.91, "r²SCAN+rVV10": 0.9, "optB88-vdW": 0.95, "RPBE": 1.0}, {"member": "NiSi₂(111)", "rev-vdW-DF2": 1.36, "r²SCAN+rVV10": 1.35, "optB88-vdW": 1.46, "RPBE": 1.44}, {"member": "Ni₂Al₃(10-11)", "rev-vdW-DF2": 0.88, "r²SCAN+rVV10": 0.91, "optB88-vdW": 0.88, "RPBE": 0.85}, {"member": "Pt(111)", "rev-vdW-DF2": 0.16, "r²SCAN+rVV10": 0.19, "optB88-vdW": 0.2, "RPBE": 0.12}, {"member": "PtSi(011)", "rev-vdW-DF2": 1.41, "r²SCAN+rVV10": 1.48, "optB88-vdW": 1.51, "RPBE": 1.54}, {"member": "Rh(100)", "rev-vdW-DF2": 0.1, "r²SCAN+rVV10": 0.08, "optB88-vdW": 0.13, "RPBE": 0.11}, {"member": "Rh(111)", "rev-vdW-DF2": 0.13, "r²SCAN+rVV10": 0.11, "optB88-vdW": 0.22, "RPBE": 0.14}, {"member": "Rh(211)", "rev-vdW-DF2": 0.19, "r²SCAN+rVV10": 0.15, "optB88-vdW": 0.24, "RPBE": 0.23}, {"member": "RhAl(110)", "rev-vdW-DF2": 0.43, "r²SCAN+rVV10": 0.45, "optB88-vdW": 0.51, "RPBE": 0.41}, {"member": "Ru(0001)", "rev-vdW-DF2": 0.13, "r²SCAN+rVV10": 0.1, "optB88-vdW": 0.21, "RPBE": 0.14}, {"member": "Ru(10-11)", "rev-vdW-DF2": 0.12, "r²SCAN+rVV10": 0.11, "optB88-vdW": 0.15, "RPBE": 0.13}, {"member": "Ru(10-15)", "rev-vdW-DF2": 0.22, "r²SCAN+rVV10": 0.19, "optB88-vdW": 0.27, "RPBE": 0.26}, {"member": "RuAl(100)", "rev-vdW-DF2": 0.83, "r²SCAN+rVV10": 0.88, "optB88-vdW": 0.84, "RPBE": 0.86}, {"member": "RuAl(110)", "rev-vdW-DF2": 0.03, "r²SCAN+rVV10": 0.02, "optB88-vdW": 0.05, "RPBE": 0.03}, {"member": "ScSi(010)", "rev-vdW-DF2": 0.94, "r²SCAN+rVV10": 1.03, "optB88-vdW": 0.96, "RPBE": 1.06}, {"member": "TaSi₂(10-12)", "note": "HCHO* moves an atom of the slab by 1.34 Å, so it doesn't simply lie on the face as that was cut. The top moves an atom of the slab by 1.15 Å, so it doesn't simply lie on the face as that was cut.", "rev-vdW-DF2": 1.09, "r²SCAN+rVV10": 1.19, "optB88-vdW": 1.18, "RPBE": 1.11}, {"member": "TiN(100)", "rev-vdW-DF2": 1.3, "r²SCAN+rVV10": 1.38, "optB88-vdW": 1.3, "RPBE": 1.39}, {"member": "Ti₅Si₃(0001)", "note": "HCHO* has no spin in r²SCAN+rVV10, which would make the slab a stronger magnet. Its energy includes rev-vdW-DF2's change with spin less the clean slab's, of -0.03 eV. HCHO* had the program's warning on its electronic state: unconfirmed state. HCO* has no spin in r²SCAN+rVV10, which would make the slab a stronger magnet. Its energy includes rev-vdW-DF2's change with spin less the clean slab's, of -0.01 eV. HCO* had the program's warning on its electronic state: unconfirmed state. H* has no spin in r²SCAN+rVV10, which would make the slab a stronger magnet. Its energy includes rev-vdW-DF2's change with spin less the clean slab's, of -0.03 eV. H* had the program's warning on its electronic state: changed order, unconfirmed state. The top has no spin in r²SCAN+rVV10, which would make the slab a stronger magnet. Its energy includes rev-vdW-DF2's change with spin less the clean slab's, of -0.01 eV. The top had the program's warning on its electronic state: unconfirmed state.", "rev-vdW-DF2": 0.79, "r²SCAN+rVV10": 0.9, "optB88-vdW": 0.86, "RPBE": 0.98}, {"member": "W(110)", "rev-vdW-DF2": 0.33, "r²SCAN+rVV10": 0.34, "optB88-vdW": 0.37, "RPBE": 0.35}, {"member": "ZrSi₂(021)", "rev-vdW-DF2": 1.13, "r²SCAN+rVV10": 1.26, "optB88-vdW": 1.19, "RPBE": 1.29}, {"member": "hexagonal MoSi₂(10-11)", "rev-vdW-DF2": 0.97, "r²SCAN+rVV10": 1.09, "optB88-vdW": 1.01, "RPBE": 1.17}, {"member": "tetragonal MoSi₂(110)", "rev-vdW-DF2": 0.56, "r²SCAN+rVV10": 0.64, "optB88-vdW": 0.58, "RPBE": 0.59}, {"member": "tetragonal MoSi₂(112)", "rev-vdW-DF2": 1.14, "r²SCAN+rVV10": 1.24, "optB88-vdW": 1.23, "RPBE": 1.27}, {"member": "tetragonal WSi₂(112)", "rev-vdW-DF2": 1.12, "r²SCAN+rVV10": 1.21, "optB88-vdW": 1.2, "RPBE": 1.26}, {"member": "β-Mo₂N(001)", "rev-vdW-DF2": 0.4, "r²SCAN+rVV10": 0.42, "optB88-vdW": 0.42, "RPBE": 0.41}, {"member": "γ-TiAl(110)", "rev-vdW-DF2": 0.77, "r²SCAN+rVV10": 0.81, "optB88-vdW": 0.87, "RPBE": 0.91}, {"member": "δ-Ni₂Si(100)", "rev-vdW-DF2": 0.28, "r²SCAN+rVV10": 0.26, "optB88-vdW": 0.4, "RPBE": 0.28}, {"member": "ε-TaN(10-11)", "rev-vdW-DF2": 0.63, "r²SCAN+rVV10": 0.68, "optB88-vdW": 0.63, "RPBE": 0.71}, {"member": "η₂-CuAl(001)", "rev-vdW-DF2": 0.84, "r²SCAN+rVV10": 0.88, "optB88-vdW": 0.83, "RPBE": 0.88}, {"member": "θ-CuAl₂(001)", "rev-vdW-DF2": 1.53, "r²SCAN+rVV10": 1.66, "optB88-vdW": 1.53, "RPBE": 1.45}, {"member": "θ-CuAl₂(101)", "note": "HCO* moves an atom of the slab by 0.89 Å, so it doesn't simply lie on the face as that was cut.", "rev-vdW-DF2": 1.06, "r²SCAN+rVV10": 1.16, "optB88-vdW": 1.13, "RPBE": 1.03}], "agreement": {"margin": 0.05, "all methods but RPBE": {"on_each_member's_sign": {"agree": 61, "disagree": 0, "too_close_to_tell": 2}, "on_each_pair's_order": {"agree": 1696, "disagree": 5, "too_close_to_tell": 252}}, "all methods": {"on_each_member's_sign": {"agree": 61, "disagree": 0, "too_close_to_tell": 2}, "on_each_pair's_order": {"agree": 1639, "disagree": 42, "too_close_to_tell": 272}}, "r²SCAN+rVV10 against rev-vdW-DF2": {"on_each_member's_sign": {"agree": 61, "disagree": 0, "too_close_to_tell": 2}, "on_each_pair's_order": {"agree": 1738, "disagree": 0, "too_close_to_tell": 215}, "mean_difference": 0.0411, "mean_absolute_difference_as_percent_of_the_mean_size": 7.6, "mean_absolute_difference_in_changes_between_members_as_percent_of_their_mean_size": 13.1}, "optB88-vdW against rev-vdW-DF2": {"on_each_member's_sign": {"agree": 61, "disagree": 0, "too_close_to_tell": 2}, "on_each_pair's_order": {"agree": 1738, "disagree": 1, "too_close_to_tell": 214}, "mean_difference": 0.0516, "mean_absolute_difference_as_percent_of_the_mean_size": 7.6, "mean_absolute_difference_in_changes_between_members_as_percent_of_their_mean_size": 9.7}, "RPBE against rev-vdW-DF2": {"on_each_member's_sign": {"agree": 61, "disagree": 0, "too_close_to_tell": 2}, "on_each_pair's_order": {"agree": 1700, "disagree": 29, "too_close_to_tell": 224}, "mean_difference": 0.0441, "mean_absolute_difference_as_percent_of_the_mean_size": 9.8, "mean_absolute_difference_in_changes_between_members_as_percent_of_their_mean_size": 19.4}}}]}